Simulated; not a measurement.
{"formula": "W7Mo5", "space_group": "C2/m", "property": "orbital make-up of the electronic states", "method": {"name": "r²SCAN, with Löwdin's projections of the states", "program": "our DFT code", "known_error": "In our tests on 61 crystals, our DFT code and VASP agreed within 0.05 eV on a centre and 1 point on a share nine times in ten, but another choice of orbitals often changes a share by 10 to 60% of itself, and typically moves a centre by 0.1 eV, or by 0.3 for an early metal's d and 0.7 for a metal's p."}, "notes": ["Our DFT code projects the states on free atoms' orbitals, made orthogonal by Löwdin's method, and our own script averages over energy, so counts and shares are approximate.", "A shell's centre is the mean energy of the middle 80% of its filled states, over all its element's atoms, and its marks are the means around their 10% and 90% points. Its count includes its share of the bonds, so a formally empty shell has one too.", "Energies are from the Fermi level, and states are counted down to −17 eV. A shell may have gaps between its marks, so its centre is a mean and needn't be a level. Weight in a distant band can pull a mark far out, and the centre too.", "Densities of states are of both spins, and are converged to about 5%, except beside narrow peaks and in dips. Those at the Fermi level are averaged over about 0.1 eV, so beside a steep edge they take in its tail.", "The rest of the states lies in shells that aren't named, such as most elements' outer s, or in no orbital, as between the atoms. Most metals' empty p shells aren't projected on, so their neighbours' counts and shares take in part of that weight.", "These states are calculated without spin–orbit coupling, which would split W 5d."], "values": {"filled_shells": {"W 5d": {"electrons_per_atom": 4.9, "centre_eV": -3.18, "lower_mark_eV": -5.3, "upper_mark_eV": -1.3}, "Mo 4d": {"electrons_per_atom": 5.2, "centre_eV": -3.08, "lower_mark_eV": -5.2, "upper_mark_eV": -1.2}}, "states_at_the_fermi_level_per_eV_per_atom": 0.41, "mean_states_per_eV_per_atom_in_ranges_from_the_fermi_level": {"−1.5 to 0 eV": 0.49, "−0.3 to 0 eV": 0.42, "0 to 0.3 eV": 0.53, "0 to 1.5 eV": 0.76}, "shares_at_the_fermi_level_percent": {"W 5d": 47, "Mo 4d": 40, "the rest": 13}, "states_at_the_fermi_level_per_eV_per_atom_of_its_element": {"W 5d": 0.33, "Mo 4d": 0.39}}, "structure": {"cell": {"a": 13.415, "b": 3.161, "c": 8.941, "beta": 90.02}, "sites": [["W", "2a", 0, 0, 0], ["W", "4i", 0.1667, 0, 0.2496], ["W", "4i", 0.3333, 0, 0.4996], ["W", "4i", 0.4999, 0, 0.2503], ["Mo", "2c", 0, 0, 0.5], ["Mo", "4i", 0.1666, 0, 0.7502], ["Mo", "4i", 0.3333, 0, 1.0001]], "relaxed_in": "r²SCAN", "starting_structure": "a calculated one from the Alexandria database"}, "ground_state": {"method": "r²SCAN", "program": "our DFT code", "energy_above_hull_meV_per_atom": 6, "magnetic_order": "none"}, "notes_on_the_results": {"notes": ["Within 1.5 eV of the Fermi level the density of states, per eV and atom and averaged over about 0.1 eV, is highest (1.07) at the upper end of that range. Within 1.5 eV of the Fermi level it is lowest (0.38) at −0.65 eV."]}, "run_times": {"this_property": ["Our DFT code, r²SCAN single point with density of states (12 atoms, 576 k-points, 3,528-point k-mesh for the density of states): 1.7 min on 16 vCPUs (AMD EPYC)."]}}